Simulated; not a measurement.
{"film": "amorphous In–Ga–Zn oxide (In:Ga:Zn = 3:2:1)", "defect": "one added H", "method": "Plane-wave PAW DFT in VASP 6.6.1, with the potentials In_d, Ga_d_GW, Zn, O and H, at 450 eV, in a periodic amorphous cell of about 72 metal atoms, made self-consistent at the one k-point (¼, ¼, ¼). Each run begins with a rough one in PBEsol, which in a charged cell gives a BRMIX warning, as it starts from neutral atoms. Every run is a single point at a structure that r²SCAN relaxed in our DFT code, in a cell that a learned potential had quenched. A defect's structure is a minimum from a search about one site. It needn't be the lowest there, nor its charge the stable one. The cell has one defect for about 100 O, and a uniform background cancels any charge. Its O are matched to the perfect film's by the least movement, which also names any vacant site, and a distance from the defect is from the nearest of that site and its H. r²SCAN and LAK are meta-GGAs, and HSE06 is a screened hybrid. A quadrupole coupling, as NMR sees it, is C_Q = eQV_zz/h, where V_zz is the largest principal value in size of the electric field gradient at the nucleus, with the atoms at rest and no spin. η is that tensor's asymmetry, from 0 to 1, and near 1 the sign of C_Q means little. Q is 2.85783 for ²H, −25.58 for ¹⁷O, 772 for ¹¹⁵In, 107 for ⁷¹Ga and 122 for ⁶⁷Zn, in mb (Pyykkö, Mol. Phys. 116, 1328, 2018), the last good to 8%. The cores are frozen, so their polarisation is left out. The atoms described are any H, any hydroxyl's O, the nearest metal to any H on metal and, where electrons are trapped, the nearby metal or pair of metals whose spheres gain most s electrons in r²SCAN. Beside an H, those must also match the metals that hold the electrons in our DFT code. If that leaves no O or no metal, the most changed one is added, which is that within 4 Å whose 1s level the defect moves most, up or down. In, Ga and Zn count as bonded to O within 2.65, 2.35 and 2.5 Å, and to H within 2.45, 2.2 and 2.25, and H to O within 1.3.", "film's_making": "The film is modelled by 8 cubic, periodic and stoichiometric cells of 174 atoms, with no surface and no hydrogen of their own. A learned potential cooled each from a melt, at 10 K/ps from 1,900 to 700 K, at no pressure. r²SCAN relaxed the cells to zero pressure, though a cube keeps a shear stress of about 1 GPa, and aged them: it put a vacancy (neutral, and +2) or a proton at each O, or a hydride beside each metal atom, relaxed, undid that and relaxed again, and kept any form that was over 0.04 eV lower with no O–O or metal–metal bond. A wider search can still find lower ones. A sputtered or ALD film isn't made so, and its structure may differ.", "known_errors": "Against PySCF's r²SCAN with all electrons in 11 small molecules, the gradients at In, Ga and Zn were on average 10 to 12% too small with the usual potentials, and 2 to 4% with semicore ones, which free the next s and p shells. With either they were about 4% too small at O, and 3% too large at H. In four cells of amorphous InGaZnO₄, semicore potentials raised In's by 10%, Ga's by 9% and Zn's by 4%. No value here is corrected for that. In five defects' cells with the usual potentials, a cutoff of 600 eV or four k-points moved an element's in r²SCAN by under 1% on average. No larger cell was tried, and no second code has repeated a film.", "lab_check": "Against seven measured couplings of Zn, Ga and O in crystalline oxides and hydroxides, r²SCAN's median miss was 20%, which misses our bar of 15%, LAK's 20% and HSE06's 18%. r²SCAN's were 20 to 26% too small at three Ga, 43% at the one Zn, and up to 17% too large at three O. With semicore potentials, which we tried afterwards, its median miss was 18%. We found none at In or H, or in a film.", "series": "Quadrupole couplings: added H atoms in amorphous In–Ga–Zn oxide (In:Ga:Zn = 3:2:1)", "cell": {"name": "cell 6, site 150", "atoms_with_no_defect": "In36 Ga24 Zn12 O102", "side_Å": 13.09, "film's_density_g/cm³": 6.15}, "charge": "−1", "hydrogen_is": "a hydroxyl", "atoms_within_4_Å_of_the_defect_or_described_below,_by_their_numbers_in_this_cell,_xyz_in_Å": "H 174: 0.00 0.00 0.00; O 106: -0.69 -0.73 0.23; O 150: 0.93 1.11 -0.30; Ga 44: -2.12 0.17 0.99; Zn 64: 2.56 0.05 -0.42; In 19: 0.43 -2.31 1.28; Ga 59: 0.25 2.10 -1.68; O 154: -0.75 0.78 -2.58; O 124: 2.25 -1.60 0.48; O 172: -1.93 1.99 0.90; Ga 46: -0.64 -1.06 -2.69; In 5: 1.65 2.36 1.36; O 115: 0.22 1.65 2.81; O 141: 1.14 -1.49 -2.68; O 105: -1.87 -0.18 2.85; O 117: 0.97 -1.29 3.01; O 148: -3.42 -0.87 0.28; O 111: -1.70 -2.42 -2.09; O 74: 0.38 -3.61 -0.51; O 86: 3.31 1.07 1.24; Ga 45: -0.16 -0.07 3.72; Zn 66: 2.81 -0.72 2.41; In 22: -2.56 -2.81 -0.22; Ga 47: -1.32 2.69 2.55; O 87: -1.50 -3.31 1.55; In 25: 2.20 -2.99 -1.40; O 163: -0.90 3.57 -1.50; In 24: 4.85 -2.22 -0.61", "about_this_form": ["In r²SCAN this form's highest filled level lies over the conduction edge or within 0.3 eV of it, so in a larger cell the band may take its electrons.", "Its H is bonded as at charge +1, and metals nearby trap the two further electrons. Except in Ga-rich films with no In, such forms nearly always lie over their site's form at +1 in HSE06, even with the Fermi level at the conduction edge."], "nuclei": [{"nucleus": "²H of atom 174", "is": "a hydroxyl's H", "neighbours_(and_how_many_O_each_metal_has)": "nearest O at 1.027 and 1.48 Å; its O has Ga at 1.86 Å (4 O), In at 2.21 Å (6 O)", "C_Q_MHz": {"r²SCAN": 0.139, "LAK": 0.134, "HSE06": 0.139}, "η": {"r²SCAN": 0.1, "LAK": 0.11, "HSE06": 0.1}}, {"nucleus": "¹⁷O of atom 106", "is": "a hydroxyl's O", "neighbours_(and_how_many_O_each_metal_has)": "Ga at 1.86 Å (4 O), In at 2.21 Å (6 O); H at 1.027 Å", "from_the_defect_Å": 1.03, "in_the_perfect_film": "Ga at 1.85 Å (4 O), In at 2.16 Å (6 O), Ga at 2.19 Å (5 O), In at 2.42 Å (6 O)", "moved_from_there_Å": 0.52, "in_the_perfect_film_in_r²SCAN": {"C_Q_MHz": 3.87, "η": 0.49}, "C_Q_MHz": {"r²SCAN": 4.26, "LAK": 4.17, "HSE06": 4.39}, "η": {"r²SCAN": 0.59, "LAK": 0.71, "HSE06": 0.56}}, {"nucleus": "¹¹⁵In of atom 24", "is": "a metal with a share of the trapped electrons", "neighbours": "O at 2.13, 2.21, 2.41 and 2.52 Å; nearest metal In at 2.87 Å", "from_the_defect_Å": 5.37, "in_the_perfect_film": "O at 2.12, 2.15, 2.18, 2.27 and 2.37 Å; nearest metal Ga at 3.16 Å", "moved_from_there_Å": 0.28, "s_electrons_gained_in_r²SCAN": 0.15, "in_the_perfect_film_in_r²SCAN": {"C_Q_MHz": -170, "η": 0.98}, "C_Q_MHz": {"r²SCAN": -231, "LAK": -245, "HSE06": -253}, "η": {"r²SCAN": 0.99, "LAK": 0.93, "HSE06": 0.93}}, {"nucleus": "¹¹⁵In of atom 25", "is": "a metal with a share of the trapped electrons", "neighbours": "O at 2.12, 2.24, 2.25, 2.34 and 2.36 Å; nearest metal In at 2.87 Å", "from_the_defect_Å": 3.97, "in_the_perfect_film": "O at 2.11, 2.12, 2.14, 2.14, 2.21 and 2.59 Å; nearest metal Ga at 3.08 Å", "moved_from_there_Å": 0.42, "s_electrons_gained_in_r²SCAN": 0.11, "in_the_perfect_film_in_r²SCAN": {"C_Q_MHz": 178, "η": 0.63}, "C_Q_MHz": {"r²SCAN": -264, "LAK": -281, "HSE06": -285}, "η": {"r²SCAN": 0.51, "LAK": 0.47, "HSE06": 0.5}}], "other_atoms_within_4_Å": {"columns": "the atom (and its neighbours), its distance from the defect in Å, C_Q in MHz in the perfect film in r²SCAN, the same here in r²SCAN, LAK and HSE06, and η here in r²SCAN", "rows": ["O 150 (InGaZn) 1.48 4.57 -2.78 2.63 -2.90 0.99", "Ga 44 (4 O) 2.35 -21.2 -16.2 -16.3 -16.9 0.50", "Zn 64 (4 O) 2.59 29.8 26.1 26.5 26.6 0.19", "In 19 (6 O) 2.68 279 154 155 167 0.85", "Ga 59 (4 O) 2.70 15.1 14.2 14.3 14.6 0.90", "O 154 (InGa2) 2.80 5.60 5.41 4.97 5.70 0.47", "O 124 (In2Zn2, was In3Zn) 2.80 3.32 2.76 2.59 2.92 0.45", "O 172 (InGa2) 2.92 5.21 5.05 4.74 5.28 0.64", "Ga 46 (4 O, was 5 O) 2.97 -24.1 20.2 20.4 21.0 0.75", "In 5 (5 O) 3.19 196 -131 -128 -138 0.76", "O 115 (In2Ga2) 3.27 2.38 2.86 2.72 2.95 0.46", "O 141 (InGa2) 3.27 4.90 5.23 4.87 5.40 0.26", "O 105 (Ga3) 3.41 6.12 5.68 5.39 5.80 0.51", "O 117 (InGaZn) 3.41 5.34 4.09 3.80 4.29 0.73", "O 148 (InGa2) 3.54 -5.12 5.36 4.91 5.62 0.79", "O 111 (In2Ga, was In2Ga2) 3.62 2.21 3.87 3.69 4.00 0.73", "O 74 (In4) 3.67 3.90 3.28 3.04 3.47 0.44", "O 86 (In3Zn2) 3.69 -1.28 1.20 1.19 1.22 0.92", "Ga 45 (4 O) 3.72 18.9 23.6 23.9 24.5 0.59", "Zn 66 (5 O, was 4 O) 3.77 -21.5 -17.7 -17.9 -18.1 0.53", "In 22 (5 O, was 6 O) 3.81 -107 131 130 137 0.76", "Ga 47 (4 O) 3.93 -17.8 -16.9 -17.0 -17.5 0.14", "O 87 (In3Zn) 3.96 1.93 2.46 2.35 2.51 0.93", "O 163 (In3Ga) 3.97 2.72 2.86 2.74 2.94 0.68"]}, "run_times": ["r²SCAN ground state, with core levels and field gradients, in VASP, 2 runs (174 to 175 atoms): 574 to 589 s each on 16 vCPUs (Intel Xeon).", "LAK ground state, with core levels and field gradients, in VASP (175 atoms): 909 s on 16 vCPUs (AMD EPYC).", "HSE06 ground state, with core levels and field gradients, in VASP (175 atoms): 2,930 s on 16 vCPUs (AMD EPYC)."]}